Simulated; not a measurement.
{"formula": "OsAl", "space_group": "Pm-3m", "property": "orbital make-up of the electronic states", "method": {"name": "r²SCAN, with Löwdin's projections of the states", "program": "our DFT code", "known_error": "In our tests on 61 crystals, our DFT code and VASP agreed within 0.05 eV on a centre and 1 point on a share nine times in ten, but another choice of orbitals often changes a share by 10 to 60% of itself, and typically moves a centre by 0.1 eV, or by 0.3 for an early metal's d and 0.7 for a metal's p."}, "notes": ["Our DFT code projects the states on free atoms' orbitals, made orthogonal by Löwdin's method, and our own script averages over energy, so counts and shares are approximate.", "A shell's centre is the mean energy of the middle 80% of its filled states, over all its element's atoms, and its marks are the means around their 10% and 90% points. Its count includes its share of the bonds, so a formally empty shell has one too.", "Energies are from the Fermi level, and states are counted down to −12 eV, or −17 for Al 3p. A shell may have gaps between its marks, so its centre is a mean and needn't be a level. Weight in a distant band can pull a mark far out, and the centre too.", "Densities of states are of both spins, and are converged to about 5%, except beside narrow peaks and in dips. Those at the Fermi level are averaged over about 0.1 eV, so beside a steep edge they take in its tail.", "The rest of the states lies in shells that aren't named, such as most elements' outer s, or in no orbital, as between the atoms. Most metals' empty p shells aren't projected on, so their neighbours' counts and shares take in part of that weight.", "These states are calculated without spin–orbit coupling, which would split Os 5d."], "values": {"filled_shells": {"Os 5d": {"electrons_per_atom": 7.3, "centre_eV": -2.47, "lower_mark_eV": -5.5, "upper_mark_eV": -0.6}, "Al 3p": {"electrons_per_atom": 2.1, "centre_eV": -4.26, "lower_mark_eV": -8.1, "upper_mark_eV": -1.1}}, "states_at_the_fermi_level_per_eV_per_atom": 0.62, "mean_states_per_eV_per_atom_in_ranges_from_the_fermi_level": {"−1.5 to 0 eV": 1.04, "−0.3 to 0 eV": 0.69, "0 to 0.3 eV": 0.58, "0 to 1.5 eV": 0.29}, "shares_at_the_fermi_level_percent": {"Os 5d": 83, "Al 3p": 11, "the rest": 6}, "states_at_the_fermi_level_per_eV_per_atom_of_its_element": {"Os 5d": 1.03, "Al 3p": 0.14}}, "structure": {"cell": {"a": 2.997}, "sites": [["Os", "1a", 0, 0, 0], ["Al", "1b", 0.5, 0.5, 0.5]], "relaxed_in": "r²SCAN", "starting_structure": "a calculated one from the Materials Project"}, "ground_state": {"method": "r²SCAN", "program": "our DFT code", "energy_above_hull_meV_per_atom": 30, "magnetic_order": "none"}, "notes_on_the_results": {"notes": ["Within 1.5 eV of the Fermi level the density of states, per eV and atom and averaged over about 0.1 eV, is highest (1.40) at −1.25 eV. It stays above half of that from −1.63 to −0.18 eV, which reaches beyond those 1.5 eV. Within 1.5 eV of the Fermi level it is lowest (0.083) at the upper end of that range."]}, "run_times": {"this_property": ["Our DFT code, r²SCAN single point with density of states (2 atoms, 12×12×12 k-mesh, 22×22×22 k-mesh for the density of states): 5 s on 4 vCPUs (AMD EPYC)."]}}